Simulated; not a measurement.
{"formula": "Y2O2Te", "space_group": "Fddd", "property": "refractive index and optical absorption", "method": {"name": "r²SCAN by independent particles, moved to HSE06's gap, without excitons, local fields, phonons or spin–orbit coupling", "program": "dft", "known_error": "In our tests on 54 crystals with direct gaps over 1.2 eV, it missed the refractive index measured below the gap by 3% on average, while Abbe numbers were about a quarter too high, and absorption near the edge was often only half the measured."}, "notes": ["If p, d or f levels of Te form a band edge, spin–orbit coupling mixes them, which can brighten a weak or forbidden transition, though not one that parity forbids, and can shrink the spread between polarisations.", "The onsets share the error of HSE06's gap. In our tests on 150 semiconductors to which it gave 1 to 4 eV, HSE06 missed the measured gap by 0.3 eV on average, and was up to about 1 eV too narrow in ionic ones.", "The remaining notes are on the crystal's structure and ground state.", "The gap in r²SCAN is typically 20 to 30% too narrow, by our tests.", "With spin–orbit coupling a gap in r²SCAN is usually too narrow, so it needn't be nearer the real one than the gap without."], "caution": "Some of these results are doubtful; see the notes after them.", "values": {"refractive_index_at_long_wavelengths": 2.45, "electronic_permittivity": 6.0, "refractive_index_at_589_nm": 2.58, "refractive_index_at_589_nm_by_polarisation": {"along a": 2.49, "along b": 2.55, "along c": 2.7}, "birefringence_at_long_wavelengths": 0.166, "birefringence_at_589_nm": 0.204, "abbe_number": null, "onset_of_direct_absorption_at_1_per_μm_eV": 3.44, "onset_above_band_gap_eV": 0.9, "onset_of_direct_absorption_at_10_per_μm_eV": 4.0, "direct_absorption_at_589_nm_per_μm": 0, "efficiency_of_an_ideal_solar_cell_0.5_μm_thick_by_direct_absorption_percent": 1.7}, "structure": {"origin_choice": 2, "cell": {"a": 7.129, "b": 10.046, "c": 10.552}, "sites": [["Y", "16f", 0.125, 0.4454, 0.125], ["O", "16g", 0.125, 0.125, 0.4929], ["Te", "8a", 0.125, 0.125, 0.125]], "relaxed_in": "r²SCAN", "starting_structure": "a calculated one from the Alexandria database"}, "ground_state": {"method": "r²SCAN", "program": "dft", "energy_above_hull_meV_per_atom": 71, "magnetic_order": "none"}, "notes_on_the_results": {"notes": ["Every transition is moved up by 0.52 eV, which makes the least direct gap 2.54 eV, as in HSE06. That is also its band gap.", "The transition across r²SCAN's least direct gap, at Γ, is forbidden or nearly so: its Kane energy 2|p|²/m is under 0.01 eV. The first transition at that point whose mean Kane energy is 1 eV or more lies 1.41 eV higher.", "Direct absorption that is under 1 per μm, but can still matter in a thick piece, begins at the least direct gap of 2.54 eV.", "Some polarisation reaches 1 per μm at 3.37 eV, and at 3.96 eV all of them do, a spread of 0.59 eV. By axis, it is first reached at 3.96 eV along a, 3.37 eV along b and 3.41 eV along c.", "Up to 10 eV, the mean ε₂, smoothed by 0.1 eV, has a peak of 12 at 5.1 eV.", "The mean index rises by 0.1096 from 656 to 486 nm, for an Abbe number of 14.4, which doesn't count, since the crystal absorbs at or near those wavelengths.", "Sunlight (AM1.5G) offers 5.7 mA/cm² above the band gap of 2.54 eV, of which a film 500 nm thick on a mirror, with no reflection at its front, absorbs 0.9. With only the radiative loss of a perfect absorber with that gap, a film's efficiency would be 1.7%.", "Spin–orbit coupling, which is left out, narrows the least direct gap by 0.13 eV, and may move the onsets by as much.", "The remaining notes are on the crystal's structure and ground state.", "The crystal lies 71 meV per atom above another structure of this formula, one from the Materials Project in space group I4/mmm."]}, "run_times": {"this_property": ["HSE06 single point (10 atoms, 4×4×4 k-mesh): 10 s on 16 vCPUs (AMD EPYC).", "r²SCAN single point with independent-particle optics (10 atoms, 105 k-points, 108 bands, k·p interpolation between the k-points): 53 s on 4 vCPUs (AMD EPYC).", "r²SCAN single point with independent-particle optics (10 atoms, 105 k-points, 1 k-point for the optics, 37 empty bands): 14 s on 4 vCPUs (AMD EPYC).", "Together these used 7.1 vCPU-minutes."]}}